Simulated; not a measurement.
{"formula": "BaSr2MgSi2O8", "space_group": "P-3m1", "property": "refractive index and optical absorption", "method": {"name": "r²SCAN by independent particles, moved to HSE06's gap, without excitons, local fields, phonons or spin–orbit coupling", "program": "dft", "known_error": "In our tests on 54 crystals with direct gaps over 1.2 eV, it missed the refractive index measured below the gap by 3% on average, while Abbe numbers were about a quarter too high, and absorption near the edge was often only half the measured."}, "notes": ["The onsets share the error of HSE06's gap. In our tests on 19 crystals other than halides to which it gave over 6 eV, HSE06 missed the measured gap, mostly an edge of absorption, by 0.65 eV on average, and was usually too narrow.", "The remaining notes are on the crystal's structure and ground state.", "The gap in r²SCAN is typically 20 to 30% too narrow, by our tests."], "structure": {"cell": {"a": 5.495, "c": 7.02}, "sites": [["Ba", "1a", 0, 0, 0], ["Sr", "2d", "1/3", "2/3", 0.338], ["Mg", "1b", 0, 0, 0.5], ["Si", "2d", "1/3", "2/3", 0.7706], ["O", "2d", "1/3", "2/3", 0.9987], ["O", "6i", 0.175, 0.825, 0.6773]], "relaxed_in": "r²SCAN", "starting_structure": "a calculated one from the Materials Project"}, "values": {"refractive_index_at_long_wavelengths": 1.74, "electronic_permittivity": 3.04, "refractive_index_at_589_nm": 1.76, "refractive_index_at_589_nm_by_polarisation": {"across c": 1.75, "along c": 1.79}, "birefringence_at_long_wavelengths": 0.033, "birefringence_at_589_nm": 0.035, "abbe_number": 62, "onset_of_direct_absorption_at_1_per_μm_eV": 6.93, "onset_above_band_gap_eV": 0.27, "onset_of_direct_absorption_at_10_per_μm_eV": 7.53, "direct_absorption_at_589_nm_per_μm": 0, "efficiency_of_an_ideal_solar_cell_0.5_μm_thick_by_direct_absorption_percent": 0.0}, "ground_state": {"method": "r²SCAN", "program": "dft", "energy_above_hull_meV_per_atom": 0, "magnetic_order": "none"}, "notes_on_the_results": {"notes": ["Every transition is moved up by 0.92 eV, which makes the least direct gap 6.84 eV, as in HSE06. The band gap in HSE06 is 6.66 eV, and without phonons nothing is absorbed between the two.", "The transition across r²SCAN's least direct gap, at Γ, is forbidden or nearly so: its Kane energy 2|p|²/m is under 0.01 eV. The first transition at that point whose mean Kane energy is 1 eV or more lies 0.05 eV higher.", "Some polarisation reaches 1 per μm at 6.90 eV, and at 7.37 eV all of them do, a spread of 0.46 eV. By axis, it is first reached at 6.90 eV across c and 7.37 eV along c.", "Up to 14 eV, the mean ε₂, smoothed, has peaks of 4.6 at 10.0 eV and 2.5 at 13.5 eV."]}, "run_times": {"this_property": ["HSE06 single point (14 atoms, 36 k-points): 10 s on 16 vCPUs (AMD EPYC).", "r²SCAN single point with independent-particle optics, 2 runs (14 atoms, 100 k-points): 9 s (1 k-point for the optics, 44 empty bands) and 4.3 min (59 empty bands) on 4 vCPUs (AMD EPYC).", "Together these used 20 vCPU-minutes."]}}